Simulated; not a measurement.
{"formula": "Ni2Pd3Pt3", "space_group": "Immm", "property": "band gap", "method": {"name": "HSE06, without phonons or spin–orbit coupling", "program": "dft", "known_error": "In our tests HSE06 closed several narrow gaps, of up to 0.3 eV, and an optical one of 0.75 eV. A zero can also be false where the real crystal has a lower symmetry."}, "notes": ["The remaining notes are on the crystal's structure and ground state.", "r²SCAN can give a metal moments that are too large, or that the real one lacks, and can choose the wrong order."], "structure": {"cell": {"a": 3.876, "b": 3.887, "c": 14.938}, "sites": [["Ni", "4i", 0, 0, 0.2501], ["Pd", "2a", 0, 0, 0], ["Pd", "4j", 0.5, 0, 0.1353], ["Pt", "2c", 0.5, 0.5, 0], ["Pt", "4j", 0.5, 0, 0.3636]], "relaxed_in": "r²SCAN", "starting_structure": "a calculated one from the Alexandria database"}, "values": {"band_gap_eV": 0.0}, "ground_state": {"method": "r²SCAN", "program": "dft", "energy_above_hull_meV_per_atom": 22, "band_gap_eV": 0.0, "band_gap_with_spin_orbit_eV": 0.0, "magnetic_order": "ferromagnetic"}, "notes_on_the_results": {"notes": ["Neither spin has a gap at the Fermi level in HSE06."]}, "run_times": {"this_property": ["HSE06 single point with band energies (8 atoms, 147 k-points, bands at 17 k-points, spin-polarised): 9.9 min on 16 vCPUs (AMD EPYC).", "HSE06 single point (8 atoms, 147 k-points, spin-polarised): 2.7 min on 16 vCPUs (AMD EPYC).", "Together these used 3.4 vCPU-hours."]}}